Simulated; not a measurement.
{"material": "amorphous Ge₁₀Se₇₆S₁₄", "family": "selector and phase-change alloys", "design": {"base": "Se", "second": "S", "second_percent": 14, "third": "Ge", "third_percent": 10, "fourth": null, "fourth_percent": 0}, "nominal_atomic_percent": {"Ge": 10.0, "S": 14.0, "Se": 76.0}, "method": "One cell of this glass, which learned potentials quenched from the melt and DFT then relaxed. One cell's values scatter about the glass's. The melts were cooled under a load, which was chosen to bring six trial glasses near their measured densities. So fast a quench leaves more disorder than a real glass has, and the composition may really crystallise or unmix. VASP then calculated the cells in r²SCAN+rVV10 at one k-point, without spin. A learned potential proposes how the ions follow a strain or a field, and directions in which it slides are pinned. That can leave one cell's modulus a fifth too high. The moduli are Voigt's averages, an upper bound. Neighbours are counted within 0.4 Å of the sum of their covalent radii but not across four-membered rings, and their means are over the atoms. The mean bond length averages each kind of bond's median. The formation energy is from the elements' crystals and molecules, with no correction. The electrons' responses are plain r²SCAN's. The spectrum is of independent electrons on a finer mesh, with the empty bands raised by HSE06's shift. Tauc's line is fitted where α is 100,000 to 400,000 per cm. The index is at 1550 nm, from that spectrum alone. The index leaves out the defects' absorption, below the Tauc gap or under 0.25 eV in r²SCAN. A nearly gapless cell's index can be a fifth from the others'.", "check_against_measurements": {"summary": "Against measurements on chalcogenide films and glasses, this method's mean error, and its root-mean-square error in a change, were: density 3% low and 4% (32 cases, and 1 with no value); Young's modulus 14% low and 20% (32 cases); index 7% high and 11% (18 cases); dielectric constant κ 4% high and 24% (8 cases, and 2 with no value); Tauc gap 22% low and 29% (27 cases). Over amorphous materials of all sorts, they were 1% high and 2% for 50 bond lengths, and 1% high and 13% for 53 coordination numbers. Between like materials the Tauc gap did no better than predicting no change. There were too few cases to judge dielectric constant κ. No formation energy or thermal conductivity was compared.", "properties": {"density": {"bar": "met", "least_change_taken_as_resolved": "10%"}, "Young's modulus": {"bar": "missed, with an error in a change of 20%, against a bar of 13% and 44% for predicting no change", "least_change_taken_as_resolved": "22%"}, "refractive index": {"bar": "missed, with an error in a change of 11%, against a bar of 3.5% and 22% for predicting no change", "least_change_taken_as_resolved": "13%"}, "mean bond length": {"bar": "missed, with an error in a change of 2.7% among films, against a bar of 2% and 22% for predicting no change", "least_change_taken_as_resolved": "4%"}, "mean coordination number": {"bar": "missed, with an error in a change of 13% (15% among films), against a bar of 10% and 69% for predicting no change", "least_change_taken_as_resolved": "17%"}}, "failed": {"Tauc gap, between like materials": "an error in a change of 29%, against a bar of 9% and 24% for predicting no change"}}, "atoms_in_the_cell": {"Ge": 10, "S": 14, "Se": 76}, "density_g_per_cm3": 4.034, "youngs_modulus_gpa": 14.81, "mean_coordination": 2.2, "mean_bond_length_angstrom": 2.34, "formation_energy_ev_per_atom": 0.004, "bulk_modulus_gpa": 10.827, "shear_modulus_gpa": 5.822, "failures": [], "structure_from_the_learned_potential": {"cubic_cell_side_angstrom": 14.438, "positions_angstrom": {"Ge": [[13.791, 3.057, 4.943], [2.24, 13.926, 8.72], [9.315, 10.278, 5.936], [10.013, 12.042, 9.003], [9.299, 5.364, 9.764], [10.604, 8.524, 3.326], [10.589, 2.516, 4.024], [5.085, 13.621, 10.856], [7.983, 9.875, 13.51], [9.042, 1.597, 0.83]], "S": [[5.007, 7.66, 10.161], [0.734, 9.51, 9.427], [3.753, 5.651, 6.904], [7.817, 5.651, 8.092], [2.142, 5.697, 1.404], [6.918, 3.916, 8.706], [4.444, 3.777, 12.646], [8.381, 8.222, 5.794], [1.663, 5.289, 11.24], [7.432, 2.907, 0.067], [10.491, 10.633, 4.075], [2.194, 12.579, 6.915], [5.088, 0.675, 3.123], [7.301, 13.35, 11.155]], "Se": [[0.931, 5.948, 3.253], [4.18, 11.567, 10.024], [5.937, 10.342, 12.433], [4.287, 0.686, 9.137], [1.324, 4.234, 9.319], [4.923, 0.114, 5.144], [3.666, 8.571, 8.649], [6.616, 9.081, 10.518], [6.025, 3.751, 4.877], [7.501, 4.48, 1.64], [3.127, 1.765, 2.505], [0.928, 10.729, 1.634], [0.874, 8.086, 6.189], [13.942, 10.095, 12.617], [14.034, 0.969, 0.813], [9.767, 0.401, 13.325], [4.089, 14.227, 12.939], [13.372, 7.779, 13.06], [12.598, 4.281, 6.612], [2.239, 3.705, 12.667], [13.286, 7.86, 0.916], [2.06, 12.451, 10.589], [10.676, 3.128, 1.709], [1.628, 0.745, 3.895], [0.1, 7.671, 8.377], [5.671, 2.104, 6.438], [10.668, 4.566, 5.29], [13.307, 11.271, 2.596], [5.024, 5.588, 13.741], [11.01, 7.005, 9.671], [12.197, 7.39, 4.657], [8.616, 14.42, 2.556], [13.635, 9.286, 5.135], [7.75, 7.724, 0.101], [8.36, 7.767, 3.634], [12.953, 2.956, 13.046], [3.247, 10.401, 4.29], [3.919, 8.38, 3.227], [3.939, 8.745, 0.953], [0.203, 12.909, 5.983], [10.94, 8.421, 1.0], [12.072, 12.102, 0.726], [8.524, 1.42, 4.414], [10.429, 11.821, 11.366], [10.21, 3.158, 9.469], [5.189, 8.579, 6.815], [5.212, 4.944, 1.579], [8.249, 12.38, 5.986], [0.949, 13.862, 14.259], [13.826, 4.187, 2.834], [9.854, 9.628, 12.016], [5.114, 10.631, 5.735], [3.891, 4.81, 4.889], [7.919, 5.326, 11.718], [8.403, 2.373, 8.108], [1.968, 7.522, 0.232], [11.771, 4.782, 12.266], [5.921, 12.036, 0.991], [12.423, 1.159, 4.603], [2.122, 12.754, 1.578], [3.431, 3.972, 8.367], [10.386, 9.898, 8.02], [1.407, 2.233, 5.76], [0.386, 0.949, 8.678], [12.911, 11.816, 7.077], [13.337, 10.31, 10.396], [12.832, 5.661, 10.271], [9.279, 6.447, 13.3], [8.267, 0.901, 11.541], [0.206, 0.5, 11.042], [12.499, 1.005, 11.712], [11.85, 14.314, 1.257], [8.192, 11.476, 0.832], [7.82, 12.724, 8.293], [11.712, 13.558, 8.331], [5.825, 14.23, 0.031]]}}, "structure_relaxed_by_dft": {"cubic_cell_side_angstrom": 14.349, "positions_angstrom": {"Ge": [[13.85, 3.323, 4.948], [2.17, 13.994, 8.872], [9.245, 10.1, 6.062], [10.0, 11.965, 9.021], [9.292, 4.967, 9.691], [10.495, 8.501, 3.343], [10.534, 2.688, 4.189], [4.979, 13.555, 10.905], [8.004, 9.672, 13.178], [8.804, 1.74, 1.117]], "S": [[4.886, 7.76, 9.727], [0.806, 8.652, 9.688], [3.673, 5.964, 6.57], [7.541, 5.307, 8.304], [1.997, 5.765, 0.962], [6.822, 3.503, 8.98], [4.33, 3.479, 12.54], [8.61, 7.93, 6.006], [1.495, 4.874, 11.006], [6.955, 2.814, 0.514], [10.277, 10.594, 4.137], [2.281, 13.02, 6.829], [5.354, 1.2, 2.996], [7.2, 13.592, 11.296]], "Se": [[1.19, 6.102, 3.027], [4.47, 11.751, 9.416], [6.133, 10.389, 11.918], [3.943, 1.041, 9.752], [1.601, 3.92, 9.003], [5.075, 0.018, 4.69], [3.68, 8.823, 8.185], [6.697, 8.88, 10.153], [5.986, 3.546, 5.288], [7.148, 4.63, 1.803], [3.2, 2.102, 2.448], [0.806, 10.654, 1.485], [0.947, 8.355, 6.075], [13.997, 9.976, 12.585], [13.984, 1.019, 1.21], [9.493, 0.683, 13.438], [3.845, 12.992, 12.938], [13.222, 7.685, 12.99], [12.642, 4.478, 6.649], [2.112, 3.374, 12.495], [12.984, 7.662, 0.928], [2.239, 11.979, 10.182], [10.349, 3.382, 1.905], [1.891, 1.089, 3.981], [0.04, 7.416, 8.088], [5.167, 1.775, 6.52], [10.699, 4.791, 5.359], [13.07, 11.194, 2.358], [4.93, 5.43, 13.351], [10.944, 6.666, 9.58], [12.32, 7.496, 4.471], [8.638, 0.028, 2.779], [13.522, 9.5, 5.112], [7.503, 7.521, 14.091], [8.406, 7.474, 3.856], [13.155, 2.942, 13.191], [3.078, 10.392, 3.956], [3.901, 8.45, 2.831], [3.891, 8.831, 0.548], [0.22, 13.202, 5.958], [10.702, 8.44, 0.999], [12.046, 12.239, 0.463], [8.629, 1.361, 4.729], [10.463, 11.718, 11.359], [10.203, 2.829, 9.087], [5.184, 8.72, 6.325], [4.906, 5.199, 1.374], [7.961, 12.093, 6.159], [1.038, 14.024, 0.002], [13.847, 4.418, 2.83], [9.968, 9.453, 11.813], [5.027, 10.779, 5.265], [4.053, 4.727, 4.72], [8.235, 4.653, 11.83], [8.193, 2.063, 8.031], [1.861, 7.669, 14.261], [12.081, 4.832, 12.408], [6.135, 11.634, 1.211], [12.479, 1.418, 4.55], [2.06, 12.641, 1.67], [3.75, 4.632, 8.284], [10.525, 9.86, 8.037], [1.531, 2.551, 5.868], [0.107, 0.788, 8.992], [12.908, 11.988, 7.031], [13.487, 10.069, 10.341], [12.795, 5.344, 10.147], [9.288, 6.191, 13.268], [7.831, 1.324, 11.85], [14.209, 14.324, 11.238], [12.314, 1.012, 11.997], [11.755, 14.319, 1.351], [8.37, 11.264, 0.578], [7.733, 12.546, 8.48], [11.478, 13.634, 8.236], [5.394, 13.633, 0.232]]}}, "run_times": ["melt and quench on a learned NEP in LAMMPS, and an anneal on PET-MAD-S 1.6, 6 runs (100 atoms): 617 to 1,180 s each on 4 vCPUs (AMD EPYC, Intel Xeon).", "r²SCAN+rVV10 relaxation in VASP, 6 runs (100 atoms): 396 to 1,865 s each on 16 vCPUs (AMD EPYC, Intel Xeon).", "r²SCAN response to a field in VASP, 4 runs (100 atoms): 1,162 to 2,817 s each on 16 vCPUs (AMD EPYC, Intel Xeon).", "r²SCAN+rVV10 force constants in VASP, 4 runs (100 atoms): 576 to 736 s each on 16 vCPUs (AMD EPYC, Intel Xeon).", "r²SCAN+rVV10 elastic constants in VASP, 6 runs (100 atoms): 891 to 1,588 s each on 16 vCPUs (AMD EPYC, Intel Xeon).", "HSE06 levels in VASP, 4 runs (100 atoms): 181 to 231 s each on 16 vCPUs (AMD EPYC, Intel Xeon).", "r²SCAN optical spectrum in VASP, 4 runs (100 atoms): 479 to 1,037 s each on 16 vCPUs (AMD EPYC, Intel Xeon)."]}